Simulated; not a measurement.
{"material": "Er₅Si₃ on α-Ga₂O₃(0001)", "family": "contacts to zinc oxide and gallium oxide", "design": {"semiconductor": "alpha-Ga2O3", "face": "(0001)", "contact": "Er5Si3"}, "name": "Er₅Si₃ on α-Ga₂O₃(0001)", "semiconductor": "alpha-Ga2O3", "semiconductor_face": "(0001)", "contact": "Er5Si3", "contact_structure": "Mn₅Si₃ type", "contact_space_group": "P6_3/mcm", "spin": "none, so any magnetic order is left out", "terminating_element": null, "segregated_element": null, "method": "Periodic cells of alternating semiconductor and contact, each with two interfaces and its own orientation of the contact, which takes the strain. The learned potential PET-MAD chose each cell's endings and arrangement. Our DFT code then relaxed all but the semiconductor's middle in r²SCAN (PAW, 480 eV). A barrier joins r²SCAN's Fermi level to the bulk's HSE06 band edges through the electrostatic potential in that middle, with spin–orbit coupling in the valence edge. It and the interface energy are means of the cell's two interfaces. The interface energy is against the bulk semiconductor and the strained contact, whose strain energy is the learned potential's, at the chemical potentials given, which are in the middle of any range that is left free, and against the pure element for any added atoms. That with no reservoir has each cell at the potentials that favour it least, of those that the two crystals allow. A relaxation has settled once its forces are under 0.12 eV/Å and the next step promises under 0.03 eV, or once they are under 0.35 eV/Å and two steps have gained under 0.03 eV.", "check_against_measurements": {"summary": "This method failed its comparison with measurements on such contacts. Against published electron barriers of 28 contacts on ZnO and β-Ga₂O₃, it was 0.57 eV off (root mean square), and 0.28 eV too low on average. The difference between two contacts was 0.75 eV off, which is worse than the 0.25 eV of predicting none, as it makes barriers vary with the metal far more than measured ones do. Compounds and interface energies are unchecked. That comparison came before the search was made to favour stoichiometric faces, and a rerun of most of its cases was still worse than predicting none. The calculated gaps of ZnO and β-Ga₂O₃ are only 2.50 and 4.19 eV, against a measured 3.35 (as quoted in Allen's thesis, University of Canterbury, 2008) and 4.88 (as quoted by Mock et al., Physical Review B 96, 245205, 2017), so hole barriers are probably too low. So these values are this method's, and aren't known to be a real contact's.", "properties": {}}, "known_limit": "Where our DFT code holds a lanthanide's 4f shell in the core, it uses pslibrary's PAW files with an added f projector. That projector was set by agreement with VASP, so a repeat in VASP isn't wholly independent.", "notes": ["the 4f electrons of Er are held in the core, as for a trivalent atom", "every interface is clean and at 0 K; the search lets the outer 3 to 4 Å of each crystal mix, which for a reactive metal can take up most or all of the contact, as that may be only 11 Å thick", "the search is short and can miss the lowest arrangement, and the barriers have no image lowering or band bending", "the k-mesh is shifted to leave out the zone's centre, so states at a band's very edge aren't sampled; a negative barrier means that the Fermi level lies in the band, and its size is rough", "VASP supplied the band edges' small steps from the k-mesh to the true extrema, and the spin–orbit shift", "the learned potential was given Y in place of Er", "in choosing the cells, any more or less O than a stoichiometric face has was priced at whichever end of the semiconductor's range of chemical potentials favours it least"], "caution": "Some of these results are doubtful; see the notes after them.", "electron_barrier_eV": -0.04, "hole_barrier_eV": 4.66, "hse06_band_gap_eV": 4.62, "interface_energy_J_per_m2": -4.49, "interface_energy_with_no_reservoir_J_per_m2": -2.17, "values_are": "means over the cells", "cells_without_a_result": 0, "barrier_standard_error_eV": 0.27, "barrier_standard_error_is": "from the 0.27 eV by which such a contact's cells usually scatter", "chemical_potentials_against_the_elements_eV": {"Ga": -2.59, "O": -1.72, "Er": -0.64, "Si": -1.06}, "cells": [{"contact_face": "(0001)", "contact_strains_percent": [3.6, 3.6], "area_angstrom2": 64.5, "formula": "Er20Ga60O99Si9", "electron_barrier_eV": -0.04, "hole_barrier_eV": 4.66, "interface_energy_J_per_m2": -4.49, "k_mesh": [4, 4, 1], "largest_force_eV_per_angstrom": 0.166, "relaxation_settled": true, "thickest_mixed_layer_angstrom": 5.3, "contact_atoms": 29, "contact_atoms_over_3.6_angstrom_from_the_semiconductors": 5, "structure_from_the_learned_potential": {"lattice_angstrom": [[0.0, 8.633, 0.0], [-7.476, -4.317, 0.0], [-2.374, 1.392, 36.144]], "species": ["O", "Er", "Er", "Si", "Si", "Si", "Er", "O", "Er", "Er", "Ga", "O", "Er", "Er", "O", "O", "O", "O", "O", "O", "Ga", "Ga", "Ga", "Ga", "Ga", "Ga", "O", "O", "O", "O", "O", "O", "O", "O", "O", "Ga", "Ga", "Ga", "Ga", "Ga", "Ga", "O", "O", "O", "O", "O", "O", "O", "O", "O", "Ga", "Ga", "Ga", "Ga", "Ga", "Ga", "O", "O", "O", "O", "O", "O", "O", "O", "O", "Ga", "Ga", "Ga", "Ga", "Ga", "Ga", "O", "O", "O", "O", "O", "O", "O", "O", "O", "Ga", "Ga", "Ga", "Ga", "Ga", "Ga", "O", "O", "O", "O", "O", "O", "O", "O", "O", "Ga", "Ga", "Ga", "Ga", "Ga", "Ga", "O", "O", "O", "O", "O", "O", "O", "O", "O", "Ga", "Ga", "Ga", "Ga", "Ga", "Ga", "O", "O", "O", "O", "O", "O", "O", "O", "O", "Ga", "Ga", "Ga", "Ga", "Ga", "Ga", "O", "O", "O", "O", "O", "O", "O", "O", "O", "Ga", "Ga", "Ga", "Ga", "Ga", "Ga", "O", "O", "O", "O", "O", "O", "O", "Ga", "O", "O", "Ga", "Ga", "Ga", "O", "Er", "Er", "O", "O", "O", "O", "Ga", "Er", "Er", "O", "Er", "O", "O", "Er", "O", "Er", "Er", "Si", "Si", "Si", "Er", "Er", "Si", "Er", "Er", "Er", "Si", "Si"], "cartesian_positions_angstrom": [[-3.217, 0.864, -17.431], [-5.668, 5.216, -15.77], [-0.786, 5.27, -15.753], [-6.181, -0.821, -14.62], [-0.332, 7.954, -14.614], [-3.198, 4.29, -14.572], [-5.114, 1.944, -14.06], [-3.255, 0.909, -13.9], [-1.434, 2.02, -13.877], [-3.005, -1.114, -13.4], [-5.994, -1.384, -12.342], [-5.962, 1.833, -12.115], [-7.223, 3.615, -11.812], [-2.767, 4.458, -11.715], [-4.208, -2.033, -11.723], [-1.903, 2.503, -11.686], [-1.111, 5.91, -11.426], [-1.967, -0.275, -11.404], [-6.746, -2.829, -11.239], [-4.837, 3.88, -11.083], [-6.907, 0.666, -11.063], [-2.314, 1.269, -10.372], [-5.042, 5.639, -10.269], [-2.192, 7.076, -9.962], [-7.371, -1.446, -9.794], [-4.958, 2.878, -9.498], [-3.218, 5.573, -9.456], [-5.853, 1.286, -9.253], [-3.184, 0.021, -9.13], [-0.537, 7.185, -9.121], [-3.163, 2.692, -9.074], [-0.905, 1.433, -9.043], [-5.633, -1.65, -8.972], [-0.759, 4.341, -8.965], [-5.701, 4.46, -8.786], [-4.878, -0.057, -8.188], [-2.444, 4.325, -8.127], [-0.013, 8.618, -8.042], [-7.442, 1.406, -7.766], [-2.456, 1.451, -7.535], [-5.06, -2.891, -7.368], [-4.214, 1.316, -6.848], [-1.708, 5.666, -6.86], [-6.444, -0.013, -6.829], [-3.971, 4.306, -6.792], [-4.163, -1.345, -6.802], [-6.688, 2.934, -6.806], [-1.513, 0.002, -6.756], [-1.734, 3.007, -6.735], [-6.784, -2.994, -6.684], [0.001, 2.946, -5.892], [-2.45, -1.467, -5.907], [-5.004, 2.842, -5.896], [-4.976, -0.001, -5.321], [-7.489, -4.291, -5.235], [-2.5, 4.302, -5.294], [-3.238, -0.124, -4.542], [-0.77, 1.593, -4.489], [-3.485, 2.86, -4.532], [-5.73, 4.195, -4.535], [-3.252, 5.876, -4.536], [-5.948, -1.441, -4.535], [-0.752, 4.212, -4.535], [-5.74, 1.557, -4.524], [-0.972, 7.189, -4.52], [-2.492, 1.439, -3.657], [-4.984, -2.878, -3.657], [0.0, 5.755, -3.657], [0.0, 2.878, -3.064], [-2.492, -1.439, -3.064], [-4.984, 2.878, -3.064], [-6.72, 0.128, -2.24], [-1.736, 2.75, -2.24], [-6.498, -2.878, -2.24], [-1.736, 0.128, -2.24], [-4.228, -1.567, -2.24], [-1.513, 5.755, -2.24], [-4.228, 4.445, -2.24], [-6.72, 2.75, -2.24], [-4.005, 1.439, -2.24], [-4.984, 0.0, -1.417], [-7.476, -4.316, -1.417], [-2.492, 4.316, -1.417], [-2.492, 1.439, -0.823], [-4.984, 5.755, -0.823], [-7.476, 1.439, -0.823], [-0.757, 1.311, 0.0], [-5.741, -1.311, 0.0], [-0.979, 4.316, 0.0], [-3.249, 5.627, 0.0], [-0.757, 7.322, 0.0], [-3.471, 0.0, 0.0], [-5.741, 1.311, 0.0], [-3.249, 3.006, 0.0], [-5.963, 4.316, 0.0], [0.0, 2.878, 0.823], [-2.492, -1.439, 0.823], [-4.984, 2.878, 0.823], [-4.984, 0.0, 1.417], [-7.476, -4.316, 1.417], [-2.492, 4.316, 1.417], [-4.228, 1.567, 2.24], [-6.72, -0.128, 2.24], [-4.005, -1.439, 2.24], [-6.72, -2.75, 2.24], [-1.736, -0.128, 2.24], [-6.498, 2.878, 2.24], [-1.736, 5.884, 2.24], [-4.228, 4.188, 2.24], [-1.513, 2.878, 2.24], [-2.492, 1.439, 3.064], [-4.984, -2.878, 3.064], [0.0, 5.755, 3.064], [0.0, 2.878, 3.657], [-2.492, -1.439, 3.657], [-4.984, 2.878, 3.657], [-5.746, -1.584, 4.502], [-3.247, 0.108, 4.55], [-5.961, 1.439, 4.544], [-0.756, 7.07, 4.554], [-5.731, 4.421, 4.527], [-1.005, 1.474, 4.486], [-3.279, 2.756, 4.527], [-0.728, 4.458, 4.566], [-3.436, 5.741, 4.579], [-5.002, -0.023, 5.274], [-7.491, -4.262, 5.221], [-2.463, 4.288, 5.319], [-2.55, 1.476, 5.89], [-4.972, -2.958, 5.897], [0.045, 5.779, 5.929], [-1.794, 3.026, 6.717], [-1.432, 0.054, 6.678], [-6.686, -2.996, 6.7], [-4.279, -1.374, 6.739], [-4.234, 1.296, 6.808], [-6.644, 2.902, 6.925], [-6.53, -0.034, 6.884], [-1.708, 5.698, 6.928], [-4.036, 4.333, 6.956], [-2.504, -1.305, 7.306], [-0.105, 2.85, 7.521], [-4.9, 2.806, 7.889], [-7.391, 4.3, 8.031], [-4.917, -0.068, 8.097], [-2.576, 4.381, 8.24], [-3.123, -0.204, 8.787], [-0.435, 1.575, 8.883], [-0.882, 4.036, 9.023], [-3.295, 2.846, 9.165], [-5.796, 4.155, 9.139], [-5.645, 1.398, 9.177], [-0.77, 7.192, 9.234], [-0.007, 5.543, 9.386], [-5.569, -1.182, 9.536], [-3.18, 5.728, 9.581], [-5.045, -2.919, 9.812], [-1.85, 1.973, 9.96], [-2.5, -1.201, 10.198], [-1.477, 0.296, 10.9], [-6.934, 3.651, 11.229], [-5.295, 0.298, 11.236], [-7.353, 1.314, 11.337], [-5.601, -3.264, 11.563], [-1.904, 2.676, 11.792], [-3.503, -0.991, 11.89], [-3.864, 2.988, 12.102], [-0.882, 4.369, 12.903], [-2.098, 0.569, 12.982], [-6.113, -0.513, 13.128], [-4.632, -2.388, 13.239], [-3.327, 4.388, 13.285], [-0.25, 8.189, 13.261], [-5.642, 0.322, 15.256], [-5.517, 2.489, 15.256], [-7.393, 3.478, 15.354], [-3.67, 3.541, 15.426], [-0.971, 5.061, 15.689], [-2.758, 0.74, 15.7], [-5.551, -2.744, 16.07], [-2.916, 6.761, 16.968], [-0.744, 2.354, 16.937], [-1.058, -0.292, 18.707], [-3.7, 1.28, 18.707], [-7.457, 1.228, 18.656], [-5.563, 4.422, 18.767], [-2.617, 4.048, 18.617], [-5.578, -1.246, 18.095]]}, "structure_relaxed_in_r2scan": {"lattice_angstrom": [[0.0, 8.633, 0.0], [-7.476, -4.317, 0.0], [-1.792, 1.493, 35.614]], "species": ["O", "Er", "Er", "Si", "Si", "Si", "Er", "O", "Er", "Er", "Ga", "O", "Er", "Er", "O", "O", "O", "O", "O", "O", "Ga", "Ga", "Ga", "Ga", "Ga", "Ga", "O", "O", "O", "O", "O", "O", "O", "O", "O", "Ga", "Ga", "Ga", "Ga", "Ga", "Ga", "O", "O", "O", "O", "O", "O", "O", "O", "O", "Ga", "Ga", "Ga", "Ga", "Ga", "Ga", "O", "O", "O", "O", "O", "O", "O", "O", "O", "Ga", "Ga", "Ga", "Ga", "Ga", "Ga", "O", "O", "O", "O", "O", "O", "O", "O", "O", "Ga", "Ga", "Ga", "Ga", "Ga", "Ga", "O", "O", "O", "O", "O", "O", "O", "O", "O", "Ga", "Ga", "Ga", "Ga", "Ga", "Ga", "O", "O", "O", "O", "O", "O", "O", "O", "O", "Ga", "Ga", "Ga", "Ga", "Ga", "Ga", "O", "O", "O", "O", "O", "O", "O", "O", "O", "Ga", "Ga", "Ga", "Ga", "Ga", "Ga", "O", "O", "O", "O", "O", "O", "O", "O", "O", "Ga", "Ga", "Ga", "Ga", "Ga", "Ga", "O", "O", "O", "O", "O", "O", "O", "Ga", "O", "O", "Ga", "Ga", "Ga", "O", "Er", "Er", "O", "O", "O", "O", "Ga", "Er", "Er", "O", "Er", "O", "O", "Er", "O", "Er", "Er", "Si", "Si", "Si", "Er", "Er", "Si", "Er", "Er", "Er", "Si", "Si"], "cartesian_positions_angstrom": [[-3.897, 1.098, -16.375], [-6.045, 5.293, -15.742], [-1.21, 5.361, -15.639], [-6.574, -0.727, -14.63], [-0.594, 7.981, -14.666], [-3.576, 4.263, -14.529], [-5.055, 1.749, -14.318], [-3.359, 0.806, -13.553], [-1.633, 1.971, -13.838], [-2.967, -1.193, -13.164], [-5.85, -2.76, -13.057], [-6.022, 1.753, -12.408], [-7.293, 3.336, -11.849], [-2.931, 4.424, -11.696], [-4.312, -2.307, -11.8], [-1.982, 2.51, -11.692], [-1.294, 5.812, -12.044], [-2.015, -0.411, -11.224], [-6.878, -3.054, -11.382], [-4.966, 3.767, -11.017], [-7.173, 0.304, -12.462], [-2.076, 1.282, -10.374], [-5.304, 5.632, -10.324], [-2.356, 7.172, -9.69], [-7.138, -0.738, -10.216], [-4.958, 2.87, -9.436], [-3.266, 5.586, -9.414], [-5.836, 1.361, -8.99], [-3.216, 0.094, -8.993], [-0.599, 7.169, -9.082], [-3.168, 2.748, -9.004], [-0.961, 1.418, -8.906], [-5.684, -1.527, -9.114], [-0.734, 4.399, -8.922], [-5.718, 4.505, -8.738], [-4.915, -0.053, -8.141], [-2.412, 4.315, -8.15], [-0.038, 8.657, -8.058], [-7.423, 1.437, -7.788], [-2.444, 1.454, -7.569], [-5.054, -2.909, -7.393], [-4.173, 1.301, -6.718], [-1.713, 5.657, -6.816], [-6.44, -0.001, -6.743], [-3.982, 4.307, -6.741], [-4.18, -1.369, -6.8], [-6.705, 2.981, -6.742], [-1.52, -0.004, -6.682], [-1.742, 3.015, -6.683], [-6.757, -2.979, -6.642], [-0.001, 2.944, -5.907], [-2.458, -1.473, -5.9], [-4.993, 2.848, -5.896], [-4.982, 0.018, -5.308], [-7.49, -4.307, -5.266], [-2.494, 4.3, -5.318], [-3.251, -0.142, -4.492], [-0.759, 1.577, -4.448], [-3.48, 2.879, -4.474], [-5.739, 4.191, -4.49], [-3.244, 5.872, -4.501], [-5.946, -1.428, -4.486], [-0.753, 4.203, -4.493], [-5.738, 1.57, -4.474], [-0.981, 7.188, -4.471], [-2.492, 1.439, -3.657], [-4.984, -2.878, -3.657], [0.0, 5.755, -3.657], [0.0, 2.878, -3.064], [-2.492, -1.439, -3.064], [-4.984, 2.878, -3.064], [-6.72, 0.128, -2.24], [-1.736, 2.75, -2.24], [-6.498, -2.878, -2.24], [-1.736, 0.128, -2.24], [-4.228, -1.567, -2.24], [-1.513, 5.755, -2.24], [-4.228, 4.445, -2.24], [-6.72, 2.75, -2.24], [-4.005, 1.439, -2.24], [-4.984, 0.0, -1.417], [-7.476, -4.316, -1.417], [-2.492, 4.316, -1.417], [-2.492, 1.439, -0.823], [-4.984, 5.755, -0.823], [-7.476, 1.439, -0.823], [-0.757, 1.311, 0.0], [-5.741, -1.311, 0.0], [-0.979, 4.316, 0.0], [-3.249, 5.627, 0.0], [-0.757, 7.322, 0.0], [-3.471, 0.0, 0.0], [-5.741, 1.311, 0.0], [-3.249, 3.006, 0.0], [-5.963, 4.316, 0.0], [0.0, 2.878, 0.823], [-2.492, -1.439, 0.823], [-4.984, 2.878, 0.823], [-4.984, 0.0, 1.417], [-7.476, -4.316, 1.417], [-2.492, 4.316, 1.417], [-4.228, 1.567, 2.24], [-6.72, -0.128, 2.24], [-4.005, -1.439, 2.24], [-6.72, -2.75, 2.24], [-1.736, -0.128, 2.24], [-6.498, 2.878, 2.24], [-1.736, 5.884, 2.24], [-4.228, 4.188, 2.24], [-1.513, 2.878, 2.24], [-2.492, 1.439, 3.064], [-4.984, -2.878, 3.064], [0.0, 5.755, 3.064], [0.0, 2.878, 3.657], [-2.492, -1.439, 3.657], [-4.984, 2.878, 3.657], [-5.74, -1.571, 4.462], [-3.261, 0.125, 4.487], [-5.968, 1.436, 4.49], [-0.748, 7.071, 4.486], [-5.736, 4.435, 4.489], [-0.989, 1.449, 4.44], [-3.267, 2.76, 4.482], [-0.738, 4.463, 4.495], [-3.462, 5.732, 4.502], [-5.002, -0.014, 5.285], [-7.482, -4.284, 5.26], [-2.464, 4.308, 5.324], [-2.552, 1.471, 5.9], [-4.973, -2.94, 5.901], [0.03, 5.783, 5.914], [-1.766, 3.022, 6.631], [-1.478, 0.035, 6.627], [-6.692, -2.975, 6.681], [-4.24, -1.365, 6.698], [-4.264, 1.311, 6.739], [-6.669, 2.973, 6.8], [-6.52, -0.044, 6.768], [-1.764, 5.662, 6.748], [-4.045, 4.324, 6.895], [-2.466, -1.342, 7.401], [-0.115, 2.884, 7.544], [-4.915, 2.817, 7.9], [-7.446, 4.329, 8.035], [-4.941, -0.058, 8.069], [-2.603, 4.375, 8.222], [-3.198, -0.168, 8.776], [-0.553, 1.592, 8.832], [-0.871, 4.136, 8.886], [-3.28, 2.843, 9.074], [-5.864, 4.144, 9.082], [-5.695, 1.421, 9.073], [-0.971, 7.166, 8.917], [-0.042, 5.643, 9.365], [-5.679, -1.181, 9.408], [-3.262, 5.789, 9.414], [-5.126, -2.904, 9.738], [-1.889, 1.981, 10.039], [-2.559, -1.172, 10.189], [-1.466, 0.199, 10.854], [-6.906, 3.692, 11.437], [-5.355, 0.297, 11.237], [-7.462, 1.393, 11.236], [-5.682, -3.17, 11.46], [-1.5, 2.595, 11.76], [-3.562, -0.995, 11.806], [-4.573, 2.652, 12.94], [-0.926, 4.358, 12.792], [-2.146, 0.764, 12.876], [-6.093, -0.383, 13.074], [-4.558, -2.504, 13.092], [-3.209, 4.415, 13.292], [-0.36, 8.354, 13.259], [-5.463, 0.562, 15.088], [-5.41, 2.586, 16.506], [-7.153, 3.633, 15.213], [-3.652, 3.614, 15.402], [-0.795, 5.3, 15.456], [-2.454, 0.84, 15.784], [-5.447, -2.509, 15.819], [-2.852, 6.798, 16.674], [-0.564, 2.732, 16.62], [-1.137, 0.095, 17.97], [-3.809, 1.615, 18.338], [-7.237, 1.546, 18.18], [-5.438, 4.556, 18.298], [-2.482, 4.255, 18.322], [-5.444, -1.056, 17.888]]}}], "notes_on_the_results": {"notes": ["in cell 1 one or more of the contact's atoms have at least four O neighbours, as in their oxide, which the mixed layer's thickness can miss; the barrier is that of this reacted interface", "in cell 1 the two interfaces together hold much more O than the semiconductor's formula gives, as the search could add and remove atoms; a real contact with less O to draw on could have another barrier", "at electron barriers under 0.27 eV the Fermi level is inside r²SCAN's own conduction band, whose electrons may hold the barrier up", "in its cell the two crystals have mixed, so the interface isn't abrupt: the barrier there is that of the mixed layer found, and not of the contact's own crystal and face, and the interface energy includes the heat of that reaction, as far as this thin cell and short search let it go", "the search could add or remove atoms at the chemical potentials given, as if from a reservoir, and the interface energy includes what that gained; had the two crystals been their only source, with pure elements left over, the same cells would give −2.17 J/m², or less if those elements reacted in turn"]}, "run_times": ["structure search with the learned potential PET-MAD (188 atoms): 835 s on 16 vCPUs (AMD EPYC).", "r²SCAN relaxation in our DFT code (188 atoms): 1,233 s on 16 vCPUs (Intel Xeon).", "r²SCAN single point in our DFT code (188 atoms): 2,281 s on 16 vCPUs (Intel Xeon)."]}